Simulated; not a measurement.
{"formula": "Zr3Tc2Cu", "space_group": "P4/mmm", "property": "orbital make-up of the electronic states", "method": {"name": "r²SCAN, with Löwdin's projections of the states", "program": "our DFT code", "known_error": "In our tests on 61 crystals, our DFT code and VASP agreed within 0.05 eV on a centre and 1 point on a share nine times in ten, but another choice of orbitals often changes a share by 10 to 60% of itself, and typically moves a centre by 0.1 eV, or by 0.3 for an early metal's d and 0.7 for a metal's p."}, "notes": ["Our DFT code projects the states on free atoms' orbitals, made orthogonal by Löwdin's method, and our own script averages over energy, so counts and shares are approximate.", "A shell's centre is the mean energy of the middle 80% of its filled states, over all its element's atoms, and its marks are the means around their 10% and 90% points. Its count includes its share of the bonds, so a formally empty shell has one too.", "Energies are from the Fermi level, and states are counted down to −12 eV, or −17 for Zr 4d. A shell may have gaps between its marks, so its centre is a mean and needn't be a level. Weight in a distant band can pull a mark far out, and the centre too.", "Densities of states are of both spins, and are converged to about 5%, except beside narrow peaks and in dips. Those at the Fermi level are averaged over about 0.1 eV, so beside a steep edge they take in its tail.", "The rest of the states lies in shells that aren't named, such as most elements' outer s, or in no orbital, as between the atoms. Most metals' empty p shells aren't projected on, so their neighbours' counts and shares take in part of that weight."], "structure": {"cell": {"a": 3.304, "c": 9.678}, "sites": [["Zr", "1a", 0, 0, 0], ["Zr", "2g", 0, 0, 0.3294], ["Tc", "2h", 0.5, 0.5, 0.173], ["Cu", "1d", 0.5, 0.5, 0.5]], "relaxed_in": "r²SCAN", "starting_structure": "a calculated one from the Open Quantum Materials Database"}, "values": {"filled_shells": {"Zr 4d": {"electrons_per_atom": 3.1, "centre_eV": -2.16, "lower_mark_eV": -3.9, "upper_mark_eV": -0.5}, "Tc 4d": {"electrons_per_atom": 6.3, "centre_eV": -1.89, "lower_mark_eV": -3.4, "upper_mark_eV": -0.7}, "Cu 3d": {"electrons_per_atom": 9.6, "centre_eV": -3.4, "lower_mark_eV": -3.9, "upper_mark_eV": -2.4}}, "states_at_the_fermi_level_per_eV_per_atom": 0.73, "mean_states_per_eV_per_atom_in_ranges_from_the_fermi_level": {"−1.5 to 0 eV": 1.04, "−0.3 to 0 eV": 0.69, "0 to 0.3 eV": 0.77, "0 to 1.5 eV": 0.48}, "shares_at_the_fermi_level_percent": {"Zr 4d": 55, "Tc 4d": 19, "Cu 3d": 6, "the rest": 20}, "states_at_the_fermi_level_per_eV_per_atom_of_its_element": {"Zr 4d": 0.8, "Tc 4d": 0.42, "Cu 3d": 0.26}}, "ground_state": {"method": "r²SCAN", "program": "our DFT code", "energy_above_hull_meV_per_atom": 0, "magnetic_order": "none"}, "notes_on_the_results": {"notes": ["Within 1.5 eV of the Fermi level the density of states, per eV and atom and averaged over about 0.1 eV, is highest (1.61) at −1.30 eV. Within 1.5 eV of the Fermi level it is lowest (0.17) at +0.80 eV."]}, "run_times": {"this_property": ["Our DFT code, r²SCAN single point with density of states (6 atoms, 484 k-points, 2,800-point k-mesh for the density of states): 91 s on 4 vCPUs (Intel Xeon)."]}}